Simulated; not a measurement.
{"formula": "Ba3InAlSi2", "space_group": "Imm2", "property": "electric field gradients and quadrupole couplings", "method": {"name": "r²SCAN", "program": "dft", "known_error": "In our tests on 74 crystals, 83 quadrupole couplings of various elements lay typically 10% from the measured ones, and within 25% four times in five, though small ones can be far off."}, "notes": ["The gradients are for atoms at rest. Vzz is the tensor's principal value of largest size. A coupling is the size of eQVzz/h, for the isotope's tabulated quadrupole moment Q (Stone, IAEA, INDC(NDS)-0833, 2021). A site's number counts its element's sites in the structure's order.", "Spin–orbit coupling is left out, which can move the gradients at and beside In. In our tests it moved some heavy elements' by next to nothing, and Bi's in Bi₂Se₃ by over half."], "caution": "Some of these results are doubtful; see the notes after them.", "structure": {"cell": {"a": 4.387, "b": 5.163, "c": 20.283}, "sites": [["Ba", "2a", 0, 0, 0], ["Ba", "2a", 0, 0, 0.3703], ["Ba", "2b", 0, 0.5, 0.6828], ["In", "2b", 0, 0.5, 0.2485], ["Al", "2b", 0, 0.5, 0.116], ["Si", "2a", 0, 0, 0.5507], ["Si", "2a", 0, 0, 0.8242]], "relaxed_in": "r²SCAN", "starting_structure": "a calculated one from the Open Quantum Materials Database"}, "values": {"sites": {"Ba1": {"Vzz_1e21_V_per_m2": 2.23, "asymmetry": 0.03, "isotope": "137Ba", "quadrupole_coupling_size_MHz": 12.7, "highest_NQR_line_MHz": 6.36}, "Ba2": {"Vzz_1e21_V_per_m2": -1.23, "asymmetry": 0.17, "isotope": "137Ba", "quadrupole_coupling_size_MHz": 7.03, "highest_NQR_line_MHz": 3.53}, "Ba3": {"Vzz_1e21_V_per_m2": 5.33, "asymmetry": 0.84, "isotope": "137Ba", "quadrupole_coupling_size_MHz": 30.4, "highest_NQR_line_MHz": 16.9}, "In": {"Vzz_1e21_V_per_m2": -6.1, "asymmetry": 0.85, "isotope": "115In", "quadrupole_coupling_size_MHz": 114, "highest_NQR_line_MHz": 17.8}, "Al": {"Vzz_1e21_V_per_m2": 0.67, "asymmetry": 0.1, "Vzz_axis": "along b", "isotope": "27Al", "quadrupole_coupling_size_MHz": 2.37, "highest_NQR_line_MHz": 0.711}, "Si1": {"Vzz_1e21_V_per_m2": 1.07, "asymmetry": 0.31}, "Si2": {"Vzz_1e21_V_per_m2": -1.42, "asymmetry": 0.82}}}, "ground_state": {"method": "r²SCAN", "program": "dft", "energy_above_hull_meV_per_atom": 31, "magnetic_order": "none"}, "notes_on_the_results": {"notes": ["By Löwdin's projections, Al's p orbital along the axis of Vzz holds 0.78 electrons, and the two across it 0.70 each on average. These counts move charge from anions to cations, so they compare only between sites with like neighbours, and to about 0.03 electron. In our tests an imbalance of under 0.2 electron followed the gradient poorly.", "At Ba1, Ba2, Ba3, In, Si1 and Si2, a coarser mesh of k-points may change the gradient by up to a quarter, or by 0.04 × 10²¹ V/m² where it is small.", "Where the asymmetry is near 1, Vzz's sign and axis say little."]}, "run_times": {"this_property": ["r²SCAN single point with electric field gradients, 2 runs (7 atoms): 18 s (1,728 k-points) and 18 s (1,125 k-points) on 16 vCPUs (AMD EPYC).", "r²SCAN single point (7 atoms, 400 k-points): 30 s on 4 vCPUs (AMD EPYC).", "Together these used 12 vCPU-minutes."]}}